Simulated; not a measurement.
{"material": "amorphous SiO₂/largely crystalline HfO₂ with an oxide layer of 50% Dy and 50% Li", "family": "dipole layers between amorphous silica and largely crystalline hafnia", "design": {"dopant": "Li", "codopant": "Dy", "share": 50}, "added_cations_1e14_per_cm2": {"Dy": 3.63, "Li": 3.63}, "method": "Learned potentials made this structure. NEP89 quenched the two films, and PET-MAD relaxed them, and then, with every mass set to 25 u, melted the middle of the stack at 5000 K, held it at 3200 K for 4.5 ps, cooled it to 1400 K in 9 ps and then to 100 K, and relaxed it. r²SCAN in our DFT code at 500 eV (PAW, Γ point, dipole correction) then relaxed it for up to 12 steps, towards 0.12 eV/Å. Atoms tagged 0 stayed where the potentials put them, and those tagged 2 moved as one body. The undoped stacks' and crystalline oxides' values were calculated beforehand in our DFT code, with the same PAW files. A threshold shift is the vacuum step of a blank, which is the same stack with a layer of HfO₂, less this stack's. The learned potential is poor for open 4f shells, so it melted Y in place of Dy, and only the DFT relaxation tells the two apart. There Dy is trivalent, with its 4f electrons held in the core, so their levels are left out of the gap.", "check_against_measurements": "This method missed its check: for six elements, differences between mean shifts were 0.32 V off, where 0.25 was allowed and predicting no change gives 0.44. That supports a large change's direction, and not its size. The other quantities are unchecked. Measured with Dy alone, in other stacks: about −0.25 V from a 1 nm cap, of which an unknown share reached the interface (Van Elshocht et al., Journal of Vacuum Science and Technology B 27, 209, 2009). No measured shift was compared for Li.", "limits": "There is no silicon channel, gate metal or fixed charge, and the layer was put at the interface by hand. The potentials have no explicit long-range electrostatics. PET-MAD's energies favour large dipoles more than r²SCAN's do, so it probably exaggerates differences between layers. The slab's free faces can set its gap. The melt's height is fixed by an assumed volume for each oxide, which the added thickness mostly repeats.", "note": "This is one small glass. Its step scatters from glass to glass by 0.6 to 1.2 V, depending on the layer, so only the mean of many is a prediction. A state's shares are as our DFT code divides it among the atoms, and another division would give other shares.", "caution": "Some of these results are doubtful; see the notes after them.", "zero_of_the_shifts": "The blank only adds HfO₂ to HfO₂, which should shift nothing, yet its vacuum step lies 0.26 ± 0.05 V from that of the stack with no layer, for an unknown cause. So the zero of these shifts is unsure by about that much, and those from the blank were mostly more negative than the measured ones.", "threshold_shift_of_all_cells_V": {"mean": -0.614, "standard_error": 0.071, "cells": 128, "mean_from_the_stack_with_no_layer": -0.349}, "r2SCAN": {"vacuum_step_hafnia_less_silica_eV": -0.835, "slab_gap_eV": 3.557, "highest_filled_state_shares": {"Si": 0.04, "O": 0.94, "Hf": 0.0, "Dy": 0.0, "Li": 0.02}, "lowest_empty_state_shares": {"Si": 0.0, "O": 0.41, "Hf": 0.58, "Dy": 0.0, "Li": 0.0}, "threshold_shift_V": -1.186, "largest_force_left_eV_per_angstrom": 0.086, "dopants": {"Dy": {"effective_coordination_number": 5.62, "oxygen_bond_angstrom": 2.3, "share_of_its_oxygens_on_Si": 0.4, "share_of_its_oxygens_on_Hf": 0.65}, "Li": {"effective_coordination_number": 3.05, "oxygen_bond_angstrom": 1.924, "share_of_its_oxygens_on_Si": 0.85, "share_of_its_oxygens_on_Hf": 0.23}}, "Si_O_Si_bridges": 43, "oxygens_on_one_Si": 10, "O_O_bonds": 0}, "structure_from_the_learned_potentials": {"cell_angstrom": [10.5, 10.5, 28.0], "elements": "Si O O Si O O Si O O O O O O O O O O O Si Si O Si O O O O Si Si O O Si O O Si Si O Si O Si Si O O O O Si Si O O O O O O O Si Si O O O Si Si Si O O Si O O O Si O O O Si O Hf Hf O Hf O O O Hf O O Hf O O O O O O Hf Hf Hf O O O O Hf O Hf Hf O O Hf Hf O O Hf O Hf Hf O Hf O Hf O Hf O O O O O Hf O O Hf O O O Hf O O O O O O O O O O O Hf O Hf O O O Dy Dy O Li Dy Li O O Li Dy O O Li", "tags": "1101100101110010011011110110010001000101000001111001001000110110100010101112221221122122211212112222111212211222211211112211221211212112212211121111111111111111", "positions_angstrom": [[4.405, 10.283, 11.576], [3.326, 6.498, 9.796], [6.627, 9.704, 5.287], [0.031, 2.649, 12.315], [9.293, 7.068, 14.38], [6.718, 4.893, 7.481], [4.509, 2.993, 8.194], [5.9, 2.882, 9.083], [7.6, 8.615, 7.579], [3.742, 3.77, 15.911], [5.851, 5.584, 11.656], [7.375, 9.958, 9.755], [5.556, 5.339, 5.144], [1.045, 4.351, 5.804], [4.23, 10.053, 9.91], [8.348, 3.036, 8.144], [1.243, 9.675, 5.418], [7.606, 4.742, 9.989], [10.029, 10.088, 12.039], [0.204, 8.68, 6.194], [8.371, 6.4, 11.899], [7.109, 10.405, 13.035], [3.556, 1.146, 11.971], [1.225, 7.832, 9.901], [4.457, 6.346, 7.263], [7.445, 1.16, 14.008], [1.852, 6.499, 10.518], [7.862, 9.688, 6.364], [9.864, 2.401, 6.107], [1.068, 5.127, 10.037], [4.021, 10.445, 8.304], [7.293, 3.114, 5.696], [2.915, 6.08, 5.17], [1.093, 3.533, 9.726], [3.371, 5.82, 8.326], [4.822, 3.277, 6.614], [7.117, 3.914, 8.724], [9.13, 7.905, 9.53], [1.555, 5.878, 6.06], [7.2, 6.075, 10.857], [3.652, 4.265, 8.743], [3.831, 10.454, 5.183], [1.917, 5.953, 7.641], [3.85, 1.557, 8.393], [6.113, 4.17, 6.142], [2.977, 2.636, 11.894], [6.74, 7.285, 9.871], [6.138, 4.114, 13.956], [5.973, 0.281, 11.892], [1.891, 1.73, 6.036], [5.171, 9.845, 7.322], [2.416, 2.857, 10.406], [8.015, 0.734, 6.852], [0.844, 2.901, 6.541], [5.129, 4.864, 12.88], [9.223, 9.119, 5.686], [2.683, 10.059, 7.468], [0.941, 3.118, 8.154], [0.002, 8.706, 9.385], [7.631, 8.525, 9.212], [2.395, 0.167, 5.981], [10.429, 9.964, 10.457], [4.473, 5.982, 13.904], [8.362, 2.306, 6.673], [10.431, 2.95, 10.713], [4.749, 7.971, 5.264], [0.517, 7.113, 5.803], [4.431, 6.442, 5.649], [10.096, 1.137, 12.523], [0.293, 8.938, 7.801], [9.653, 3.68, 13.163], [5.069, 9.499, 5.723], [5.868, 5.182, 17.614], [4.412, 1.997, 18.453], [5.354, 5.087, 15.615], [3.688, 9.088, 21.037], [4.805, 7.34, 21.326], [6.17, 0.337, 22.798], [2.104, 5.927, 18.029], [3.686, 5.593, 21.037], [4.803, 0.339, 21.323], [6.649, 6.702, 15.465], [7.598, 10.309, 18.525], [7.468, 9.082, 22.427], [3.688, 2.091, 21.035], [10.061, 7.33, 19.215], [8.938, 5.586, 21.038], [6.214, 2.083, 20.84], [8.612, 0.333, 22.848], [8.975, 1.781, 17.121], [8.524, 7.128, 16.16], [2.22, 9.087, 22.43], [0.156, 5.432, 18.402], [3.364, 3.84, 22.85], [5.584, 9.403, 16.658], [8.775, 5.516, 17.476], [8.612, 3.831, 22.847], [4.802, 3.841, 21.323], [8.617, 7.334, 22.854], [7.465, 2.082, 22.424], [0.573, 1.686, 17.731], [1.412, 5.187, 14.653], [4.028, 3.771, 12.36], [2.217, 2.089, 22.426], [1.965, 6.587, 15.953], [0.921, 3.839, 22.799], [8.939, 9.082, 21.037], [9.496, 9.21, 18.432], [8.453, 9.709, 12.365], [10.056, 7.334, 21.329], [10.052, 3.834, 21.324], [0.968, 9.078, 20.846], [7.468, 5.583, 22.427], [9.838, 0.621, 19.254], [5.975, 9.071, 18.58], [3.369, 7.341, 22.856], [8.04, 1.924, 18.859], [7.564, 7.713, 18.271], [2.387, 8.32, 15.07], [6.211, 1.895, 17.515], [6.216, 9.08, 20.842], [6.176, 7.334, 22.8], [4.016, 5.712, 18.455], [4.35, 3.867, 19.223], [6.171, 3.837, 22.798], [2.217, 5.589, 22.429], [0.839, 3.788, 16.937], [0.964, 2.083, 20.842], [7.558, 3.772, 19.267], [1.876, 3.319, 15.366], [6.215, 5.584, 20.841], [1.025, 1.437, 15.621], [0.965, 5.583, 20.844], [10.21, 3.667, 19.203], [0.598, 10.045, 17.482], [3.363, 0.34, 22.848], [8.937, 2.082, 21.034], [4.814, 0.204, 19.221], [0.926, 7.334, 22.805], [0.922, 0.339, 22.799], [8.894, 9.178, 16.36], [7.306, 5.63, 18.899], [4.906, 7.326, 19.185], [10.053, 0.333, 21.324], [6.616, 9.226, 14.033], [1.639, 2.802, 12.902], [1.688, 6.575, 12.104], [10.252, 5.83, 12.965], [0.617, 9.714, 15.32], [0.19, 7.061, 16.665], [6.642, 0.954, 10.07], [7.266, 0.386, 16.132], [2.197, 8.358, 12.81], [4.002, 9.105, 12.582], [4.013, 6.513, 16.463], [8.034, 7.843, 13.154], [4.842, 8.199, 14.758], [2.592, 1.771, 17.843], [0.475, 9.293, 13.068], [7.796, 3.028, 13.708]]}, "structure_after_r2SCAN": {"cell_angstrom": [10.5, 10.5, 28.0], "elements": "Si O O Si O O Si O O O O O O O O O O O Si Si O Si O O O O Si Si O O Si O O Si Si O Si O Si Si O O O O Si Si O O O O O O O Si Si O O O Si Si Si O O Si O O O Si O O O Si O Hf Hf O Hf O O O Hf O O Hf O O O O O O Hf Hf Hf O O O O Hf O Hf Hf O O Hf Hf O O Hf O Hf Hf O Hf O Hf O Hf O O O O O Hf O O Hf O O O Hf O O O O O O O O O O O Hf O Hf O O O Dy Dy O Li Dy Li O O Li Dy O O Li", "tags": "1101100101110010011011110110010001000101000001111001001000110110100010101112221221122122211212112222111212211222211211112211221211212112212211121111111111111111", "positions_angstrom": [[4.245, 10.247, 11.498], [3.269, 6.522, 9.784], [6.627, 9.704, 5.287], [-0.134, 2.684, 12.246], [9.182, 7.229, 14.163], [6.718, 4.893, 7.481], [4.509, 2.993, 8.194], [5.898, 2.885, 9.083], [7.6, 8.615, 7.579], [3.639, 3.636, 15.862], [5.677, 5.489, 11.434], [7.201, 9.972, 9.702], [5.556, 5.339, 5.144], [1.045, 4.351, 5.804], [4.105, 9.984, 9.866], [8.348, 3.036, 8.144], [1.243, 9.675, 5.418], [7.622, 4.753, 9.963], [9.86, 10.166, 11.854], [0.204, 8.68, 6.194], [8.174, 6.406, 11.872], [6.956, 10.422, 12.838], [3.324, 1.042, 11.919], [1.151, 7.886, 9.945], [4.457, 6.346, 7.263], [7.285, 1.192, 13.768], [1.788, 6.522, 10.491], [7.862, 9.688, 6.364], [9.864, 2.401, 6.107], [1.009, 5.162, 9.978], [4.021, 10.445, 8.304], [7.293, 3.114, 5.696], [2.915, 6.08, 5.17], [1.004, 3.565, 9.7], [3.371, 5.82, 8.326], [4.822, 3.277, 6.614], [7.117, 3.914, 8.724], [9.062, 7.969, 9.569], [1.555, 5.878, 6.06], [7.069, 6.06, 10.782], [3.652, 4.265, 8.743], [3.831, 10.454, 5.183], [1.917, 5.953, 7.641], [3.85, 1.557, 8.393], [6.113, 4.17, 6.142], [2.807, 2.553, 11.824], [6.657, 7.284, 9.797], [6.0, 4.086, 13.77], [5.783, 0.313, 11.755], [1.891, 1.73, 6.036], [5.171, 9.845, 7.322], [2.292, 2.815, 10.335], [8.015, 0.734, 6.852], [0.844, 2.901, 6.541], [4.975, 4.787, 12.684], [9.223, 9.119, 5.686], [2.683, 10.059, 7.468], [0.941, 3.118, 8.154], [-0.055, 8.746, 9.363], [7.553, 8.544, 9.202], [2.395, 0.167, 5.981], [10.325, 10.096, 10.29], [4.269, 5.892, 13.665], [8.362, 2.306, 6.673], [10.301, 3.047, 10.657], [4.749, 7.971, 5.264], [0.517, 7.113, 5.803], [4.431, 6.442, 5.649], [9.835, 1.197, 12.364], [0.293, 8.938, 7.801], [9.496, 3.722, 13.088], [5.069, 9.499, 5.723], [5.597, 5.298, 17.366], [4.057, 2.096, 17.843], [5.148, 5.05, 15.394], [3.176, 9.116, 20.634], [4.293, 7.368, 20.923], [5.658, 0.365, 22.396], [1.805, 5.844, 17.696], [3.174, 5.621, 20.635], [4.291, 0.366, 20.92], [6.416, 6.701, 15.139], [7.161, 10.356, 18.178], [6.957, 9.11, 22.024], [3.176, 2.118, 20.633], [9.55, 7.294, 18.835], [8.426, 5.614, 20.635], [5.702, 2.11, 20.437], [8.101, 0.36, 22.446], [8.621, 1.78, 16.74], [8.234, 7.135, 15.874], [1.708, 9.115, 22.028], [-0.168, 5.414, 18.032], [2.852, 3.868, 22.447], [5.193, 9.432, 16.285], [8.414, 5.479, 17.104], [8.101, 3.859, 22.445], [4.29, 3.869, 20.921], [8.105, 7.362, 22.452], [6.953, 2.11, 22.022], [0.112, 1.606, 17.384], [1.277, 5.029, 14.502], [3.917, 3.64, 12.223], [1.705, 2.117, 22.023], [1.713, 6.54, 15.67], [0.409, 3.867, 22.397], [8.427, 9.11, 20.634], [9.033, 9.225, 18.154], [8.295, 9.727, 12.169], [9.545, 7.362, 20.926], [9.541, 3.862, 20.922], [0.456, 9.105, 20.444], [6.956, 5.611, 22.024], [9.381, 0.661, 18.888], [5.517, 9.125, 18.22], [2.857, 7.369, 22.454], [7.625, 1.996, 18.472], [7.129, 7.759, 17.929], [2.07, 8.288, 14.8], [5.915, 1.95, 17.065], [5.704, 9.108, 20.44], [5.664, 7.362, 22.397], [3.72, 5.722, 18.123], [3.948, 3.836, 18.82], [5.659, 3.865, 22.395], [1.705, 5.617, 22.027], [0.459, 3.713, 16.704], [0.452, 2.11, 20.439], [7.034, 3.78, 18.956], [1.682, 3.134, 15.328], [5.703, 5.612, 20.439], [0.591, 1.361, 15.294], [0.454, 5.611, 20.441], [9.637, 3.702, 18.834], [0.212, 10.006, 17.239], [2.851, 0.368, 22.446], [8.425, 2.109, 20.631], [4.363, 0.316, 18.757], [0.414, 7.361, 22.402], [0.41, 0.367, 22.396], [8.566, 9.171, 16.1], [7.098, 5.657, 18.627], [4.376, 7.451, 18.808], [9.541, 0.361, 20.922], [6.454, 9.255, 13.844], [1.474, 2.742, 12.816], [1.581, 6.56, 12.072], [10.106, 5.842, 12.842], [0.265, 9.606, 15.071], [-0.099, 6.925, 16.391], [6.536, 1.015, 10.003], [6.947, 0.345, 15.806], [1.982, 8.389, 12.716], [3.87, 9.038, 12.474], [3.746, 6.47, 16.134], [7.89, 7.914, 12.957], [4.617, 8.155, 14.488], [2.213, 1.837, 17.19], [0.318, 9.346, 12.828], [7.687, 3.045, 13.631]]}, "notes_on_the_results": {"known_limit": "Where our DFT code holds a lanthanide's 4f shell in the core, it uses pslibrary's PAW files with an added f projector. That projector was set by agreement with VASP, so a repeat in VASP isn't wholly independent. "}, "run_times": ["melt and quench of 2 cells with the learned potential PET-MAD, 64 runs (160 atoms): 2,082 to 7,195 s each on 4 vCPUs (AMD EPYC, Intel Xeon).", "r²SCAN relaxation in our DFT code, 128 runs (160 atoms): 103 to 866 s each on 16 vCPUs (AMD EPYC, Intel Xeon).", "HSE06 single point in our DFT code, 4 runs (160 atoms): 633 to 886 s each on 16 vCPUs (AMD EPYC, Intel Xeon)."]}